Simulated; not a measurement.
{"formula": "LaRhAu2", "space_group": "P4/mmm", "property": "band gap", "method": {"name": "HSE06, without phonons or spin–orbit coupling", "program": "dft", "known_error": "In our tests HSE06 closed several narrow gaps, of up to 0.3 eV, and an optical one of 0.75 eV. A zero can also be false where the real crystal has a lower symmetry."}, "values": {"band_gap_eV": 0.0, "band_gap_with_spin_orbit_eV": null}, "structure": {"cell": {"a": 4.163, "c": 4.578}, "sites": [["La", "1a", 0, 0, 0], ["Rh", "1c", 0.5, 0.5, 0], ["Au", "2e", 0, 0.5, 0.5]], "relaxed_in": "r²SCAN", "starting_structure": "a calculated one from the Alexandria database"}, "ground_state": {"method": "r²SCAN", "program": "dft", "energy_above_hull_meV_per_atom": 119, "band_gap_eV": 0.0, "band_gap_with_spin_orbit_eV": 0.0, "magnetic_order": "none"}, "notes_on_the_results": {"notes": ["HSE06 with spin–orbit coupling wasn't run, since so plain a metal would have no gap with it either."]}, "run_times": {"this_property": ["HSE06 single point with band energies (4 atoms, 216 k-points, bands at 7 k-points): 19 s on 16 vCPUs (Intel Xeon)."]}}